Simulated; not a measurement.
{"formula": "MgZn3O4", "space_group": "Pmn2_1", "property": "core-level binding energy in X-ray photoemission", "of": {"line": "Mg 2p3/2"}, "method": {"name": "HSE06 without the valence electrons' spin–orbit coupling, with a core electron taken out of one atom in a supercell of 64 atoms, and the valence electrons relaxed (ΔSCF)", "program": "dft", "known_error": "In our tests without moments, this calculation in HSE06 missed 25 measured lines of B to Ti by 0.45 eV on average, mostly on the low side."}, "notes": ["The hole leaves the supercell charged. The DFT code adds 0.60 eV for its periodic images, with the electrons' permittivity of 3.7 to 3.8 that it gives in r²SCAN.", "Counted from the valence band's top, an energy tells as much of that top as of the atom's charge, and a spectrum that is counted from the Fermi level would lie higher.", "The energies are the calculation's own, with no measured line to set their scale. In the supercell, the DFT code's search for a lower state of the electrons was off. Satellites, vibrations and surfaces are left out.", "The remaining notes are on the crystal's structure and ground state.", "The gap of an oxide of Zn, Cd, In or tetravalent Sn in r²SCAN is often half the real one."], "structure": {"cell": {"a": 6.486, "b": 5.617, "c": 5.187}, "sites": [["Mg", "2a", 0, 0.1659, 0], ["Zn", "2a", 0, 0.8307, 0.4997], ["Zn", "4b", 0.2499, 0.3342, 0.5], ["O", "2a", 0, 0.1657, 0.6195], ["O", "2a", 0, 0.8339, 0.1175], ["O", "4b", 0.2487, 0.3326, 0.1178]], "relaxed_in": "r²SCAN", "starting_structure": "a calculated one from the Alexandria database"}, "values": {"binding_energy_from_the_valence_band_top_eV": 46.98, "counted_from": "the valence band's top"}, "ground_state": {"method": "r²SCAN", "program": "dft", "energy_above_hull_meV_per_atom": 24, "magnetic_order": "none"}, "notes_on_the_results": {"notes": ["The same calculation in plain r²SCAN gives 49.18 eV. Part of that difference is the core's own, and alike in all of the element's crystals."]}, "run_times": {"this_property": ["HSE06 single point (16 atoms, 32 k-points): 23 s on 16 vCPUs (AMD EPYC).", "r²SCAN DFPT permittivity and Born charges with their ground state (16 atoms, 96 k-points, further k-points of its own for the field's response): 46 s on 16 vCPUs (AMD EPYC).", "pydefect, image-charge correction: 2 s on 4 vCPUs (AMD EPYC).", "HSE06 ΔSCF core-level binding energy from a ground state and a spin-polarised core-hole run (64 atoms, 2×2×2 k-mesh): 13 min on 32 vCPUs (AMD EPYC).", "r²SCAN single point (16 atoms, 32 k-points): 8 s on 4 vCPUs (AMD EPYC).", "r²SCAN ΔSCF core-level binding energy from a ground state and a spin-polarised core-hole run (64 atoms, 2×2×2 k-mesh): 62 s on 16 vCPUs (AMD EPYC).", "Together these used 7.7 vCPU-hours."]}}